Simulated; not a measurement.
{"formula": "TaNbMoMn", "space_group": "F-43m", "property": "Bader charges", "method": {"name": "r²SCAN, with Bader's analysis of the density", "program": "our DFT code", "known_error": "In our tests on over 100 crystals, our DFT code's and VASP's mean charges of an element differed by 0.01 e in the median, and by about 0.3 e at most, in perchlorates, where our DFT code's match a calculation with all the electrons."}, "notes": ["A Bader charge is not an oxidation state: in a salt it's usually smaller, and in an alloy it also counts how the atoms share the space.", "Our own script averages the atoms' charges, and gives any maximum of the density on a bond between two like atoms of a non-metal or metalloid to those atoms.", "Electrons between the atoms, as in an electride, count as an atom's unless the density has a maximum there.", "The values leave out spin–orbit coupling.", "The remaining notes are on the crystal's structure and ground state.", "r²SCAN can give a metal moments that are too large, or that the real one lacks, and can choose the wrong order."], "structure": {"cell": {"a": 6.293}, "sites": [["Ta", "4a", 0, 0, 0], ["Nb", "4b", 0.5, 0.5, 0.5], ["Mo", "4c", 0.25, 0.25, 0.25], ["Mn", "4d", 0.75, 0.75, 0.75]], "relaxed_in": "r²SCAN", "starting_structure": "a calculated one from the Alexandria database"}, "values": {"mean_charges_e": {"Ta": 0.53, "Nb": 0.71, "Mo": -0.72, "Mn": -0.52}, "mean_basin_volumes_Å3": {"Ta": 15.7, "Nb": 14.5, "Mo": 17.9, "Mn": 14.2}}, "ground_state": {"method": "r²SCAN", "program": "our DFT code", "energy_above_hull_meV_per_atom": 73, "magnetic_order": "ferromagnetic"}, "run_times": {"this_property": ["Our DFT code, r²SCAN single point with Bader charges (4 atoms, 15×15×15 k-mesh, spin-polarised): 31 s on 4 vCPUs (AMD EPYC)."]}}